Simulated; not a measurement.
{"formula": "LiScF4", "space_group": "I4_1/a", "property": "orbital make-up of the electronic states", "method": {"name": "r²SCAN, with Löwdin's projections of the states", "program": "our DFT code", "known_error": "In our tests on 61 crystals, our DFT code and VASP agreed within 0.05 eV on a centre and 1 point on a share nine times in ten, but another choice of orbitals often changes a share by 10 to 60% of itself, and typically moves a centre by 0.1 eV, or by 0.3 for an early metal's d and 0.7 for a metal's p."}, "notes": ["Our DFT code projects the states on free atoms' orbitals, made orthogonal by Löwdin's method, and our own script averages over energy, so counts and shares are approximate.", "A shell's centre is the mean energy of the middle 80% of its filled states, over all its element's atoms, and its marks are the means around their 10% and 90% points. Its count includes its share of the bonds, so a formally empty shell has one too.", "What a shell has below the lowest energy that is counted, as in the 2s bands of N, O and F, is left out, so its count can be short.", "Energies are from the valence-band top, and states are counted down to −12 eV. A shell may have gaps between its marks, so its centre is a mean and needn't be a level. Weight in a distant band can pull a mark far out, and the centre too.", "The shares of the highest filled and the lowest empty state are means over any states that are degenerate with them. Those within 0.3 eV can differ, since a flatter band nearby can outweigh that state.", "The rest of the states lies in shells that aren't named, such as most elements' outer s, or in no orbital, as between the atoms. Most metals' empty p shells aren't projected on, so their neighbours' counts and shares take in part of that weight.", "The d shell of Sc is wide enough to take in part of the neighbours' states, so its weight in the filled states can be too high.", "The remaining notes are on the crystal's structure and ground state.", "The measured crystal that matches it was made under high pressure, and may be only metastable at normal pressure.", "The gap of a halide in r²SCAN is typically 25 to 35% too narrow, by our tests."], "values": {"filled_shells": {"Sc 3d": {"electrons_per_atom": 1.0, "centre_eV": -2.29, "lower_mark_eV": -3.2, "upper_mark_eV": -0.8}, "F 2p": {"electrons_per_atom": 5.6, "centre_eV": -1.49, "lower_mark_eV": -2.9, "upper_mark_eV": -0.3}}, "shares_within_0.3_eV_of_the_valence_band_top_percent": {"F 2p": 99, "Sc 3d": 1}, "shares_within_0.3_eV_of_the_conduction_band_bottom_percent": {"Sc 3d": 93, "F 2p": 6, "the rest": 1}, "shares_of_the_highest_filled_state_percent": {"F 2p": 99, "the rest": 1}, "shares_of_the_lowest_empty_state_percent": {"Sc 3d": 94, "F 2p": 4, "the rest": 1}}, "structure": {"origin_choice": 2, "cell": {"a": 4.971, "c": 10.05}, "sites": [["Li", "4a", 0, 0.25, 0.125], ["Sc", "4b", 0, 0.25, 0.625], ["F", "16f", 0.1761, 0.0379, 0.7949]], "relaxed_in": "r²SCAN", "starting_structure": "a measured one from the Crystallography Open Database"}, "ground_state": {"method": "r²SCAN", "program": "our DFT code", "energy_above_hull_meV_per_atom": 0, "magnetic_order": "none"}, "run_times": {"this_property": ["Our DFT code, r²SCAN single point with density of states (12 atoms, 6×6×6 k-mesh, 13×13×13 k-mesh for the density of states): 11 s on 16 vCPUs (AMD EPYC)."]}}